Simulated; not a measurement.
{"formula": "TiCuSi2", "space_group": "P4/nmm", "property": "Bader charges", "method": {"name": "r²SCAN, with Bader's analysis of the density", "program": "our DFT code", "known_error": "In our tests on over 100 crystals, our DFT code's and VASP's mean charges of an element differed by 0.01 e in the median, and by about 0.3 e at most, in perchlorates, where our DFT code's match a calculation with all the electrons."}, "notes": ["A Bader charge is not an oxidation state: in a salt it's usually smaller, and in an alloy it also counts how the atoms share the space.", "Our own script averages the atoms' charges, and gives any maximum of the density on a bond between two like atoms of a non-metal or metalloid to those atoms.", "Electrons between the atoms, as in an electride, count as an atom's unless the density has a maximum there."], "structure": {"origin_choice": 2, "cell": {"a": 3.572, "c": 8.518}, "sites": [["Ti", "2c", 0.25, 0.25, 0.2687], ["Cu", "2a", 0.75, 0.25, 0], ["Si", "2b", 0.75, 0.25, 0.5], ["Si", "2c", 0.25, 0.25, 0.8127]], "relaxed_in": "r²SCAN", "starting_structure": "a calculated one from the Alexandria database"}, "values": {"mean_charges_e": {"Ti": 1.31, "Cu": -0.27, "Si": -0.52}, "mean_basin_volumes_Å3": {"Ti": 9.9, "Cu": 12.1, "Si": 16.2}}, "ground_state": {"method": "r²SCAN", "program": "our DFT code", "energy_above_hull_meV_per_atom": 0, "magnetic_order": "none"}, "run_times": {"this_property": ["Our DFT code, r²SCAN single point with Bader charges (8 atoms, 784 k-points): 24 s on 4 vCPUs (AMD EPYC)."]}}